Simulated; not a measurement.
{"formula": "SrSn3Sb4", "space_group": "Pnma", "property": "Mössbauer parameters", "of": {"nucleus": "119Sn"}, "method": {"name": "r²SCAN+rVV10", "program": "dft", "known_error": "In our tests its isomer shifts missed 27 measured ones by 0.12 mm/s on average, and its splittings were typically a quarter off, and too large for tin(II)."}, "notes": ["The parameters are for atoms at rest. Velocities are for the γ ray of 23.87 keV. The splitting has the sign of eQVzz, for the excited level's tabulated quadrupole moment Q of −132 mb (Stone, IAEA, INDC(NDS)-0833, 2021). A site's number counts its element's sites in the structure's order.", "The isomer shift is against CaSnO₃ or SnO₂, from the density at the nucleus by a straight line that is fitted to the measured shifts of 27 sites. How well it ranks similar crystals hasn't been tested.", "Spin–orbit coupling is left out, which can move the gradients at and beside Sn and Sb. In our tests it moved some heavy elements' by next to nothing, and Bi's in Bi₂Se₃ by over half.", "Where the asymmetry is near 1, the signs and Vzz's axis say little."], "caution": "The crystal's structure or ground state is in some doubt; see the notes after the results.", "values": {"sites": {"Sn1": {"isomer_shift_mm_per_s": 2.69, "quadrupole_splitting_mm_per_s": 0.91, "Vzz_1e21_V_per_m2": -11.0, "asymmetry": 0.13, "Vzz_axis": "at 59° to its shortest bond (to Sb)"}, "Sn2": {"isomer_shift_mm_per_s": 2.95, "quadrupole_splitting_mm_per_s": -0.83, "Vzz_1e21_V_per_m2": 8.76, "asymmetry": 0.96, "Vzz_axis": "at 77° to its shortest bond (to Sb)"}, "Sn3": {"isomer_shift_mm_per_s": 2.04, "quadrupole_splitting_mm_per_s": 0.26, "Vzz_1e21_V_per_m2": -3.17, "asymmetry": 0.14, "Vzz_axis": "at 15° to its shortest bond (to Sb)"}}, "mean_isomer_shift_mm_per_s": 2.56}, "structure": {"cell": {"a": 10.132, "b": 4.374, "c": 23.186}, "sites": [["Sr", "4c", 0.0601, 0.25, 0.1308], ["Sn", "4c", 0.2757, 0.25, 0.2501], ["Sn", "4c", 0.3501, 0.25, 0.0117], ["Sn", "4c", 0.46, 0.25, 0.8494], ["Sb", "4c", 0.0366, 0.25, 0.7675], ["Sb", "4c", 0.0712, 0.25, 0.9716], ["Sb", "4c", 0.203, 0.25, 0.5928], ["Sb", "4c", 0.2086, 0.25, 0.3735]], "relaxed_in": "r²SCAN+rVV10", "starting_structure": "a measured one from the Crystallography Open Database"}, "ground_state": {"method": "r²SCAN+rVV10", "program": "dft", "energy_above_hull_meV_per_atom": 0, "magnetic_order": "none"}, "notes_on_the_results": {"notes": ["By Löwdin's projections, Sn1's valence shell holds 1.65 s and 2.32 p electrons, of which the p orbital along the axis of Vzz holds 0.91 electrons, and the two across it 0.71 each on average; Sn2's valence shell holds 1.75 s and 2.22 p electrons, of which the p orbital along the axis of Vzz holds 0.66 electrons, and the two across it 0.78 each on average; Sn3's valence shell holds 1.42 s and 2.41 p electrons, of which the p orbital along the axis of Vzz holds 0.82 electrons, and the two across it 0.79 each on average. These counts move charge from anions to cations, so they compare only between sites with like neighbours, and to about 0.03 electron. In our tests an imbalance of under 0.2 electron followed the gradient poorly. In a few test crystals an s electron was worth about +3.6 mm/s of shift, and a p electron −0.4.", "The remaining notes are on the crystal's structure and ground state.", "The ground state's bands, in r²SCAN+rVV10, touch or overlap only slightly, and that functional can close a real gap."]}, "run_times": {"this_property": ["r²SCAN+rVV10 single point with electric field gradients, 2 runs (32 atoms): 40 s (48 k-points) and 55 s (112 k-points) on 16 vCPUs (AMD EPYC).", "r²SCAN+rVV10 single point (32 atoms, 96 k-points): 84 s on 16 vCPUs (AMD EPYC).", "Together these used 48 vCPU-minutes."]}}